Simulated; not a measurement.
{"material": "amorphous Ta₅₉Y₂₂Al₁₉ oxide", "nominal_atomic_percent": {"Al": 6.15, "O": 67.64, "Ta": 19.09, "Y": 7.12}, "how_its_cells_were_made": "The learned potential PET-MAD-S 1.6 cooled 6 melts of about 99 atoms (starting temperature 4000 to 4400 K) at 87 to 98 K/ps, with its pressure corrected to DFT's, to 45% of their starting temperature, and then to 300 K in a few ps. VASP, in r²SCAN+rVV10 without spin, then relaxed each glass's atoms and volume at 0 K. Springs kept the hot anions from pairing. So fast a quench leaves more disorder than a real glass has, and the composition may really crystallise or unmix.", "cell": "Number 5 of 6. One cell's values scatter about the glass's.", "atoms_in_the_cell": {"Al": 6, "O": 67, "Ta": 19, "Y": 7}, "structure": {"method": "A learned potential's quench, last relaxed in r²SCAN+rVV10 by our DFT code.", "cubic_cell_side_angstrom": 10.977, "positions_angstrom": {"Al": [[0.17, 10.06, 3.37], [9.16, 9.32, 7.22], [6.5, 3.54, 6.05], [7.15, 7.88, 6.72], [5.82, 1.41, 2.74], [8.1, 2.34, 0.28]], "O": [[5.35, 6.3, 0.68], [10.83, 9.21, 7.66], [8.63, 8.34, 5.86], [1.3, 6.68, 7.97], [3.47, 7.93, 3.69], [10.05, 7.2, 1.36], [10.26, 2.11, 6.05], [9.17, 0.07, 6.95], [8.88, 1.39, 1.54], [0.76, 3.87, 4.73], [9.45, 9.57, 2.47], [2.89, 6.14, 10.23], [0.35, 3.01, 2.21], [1.96, 10.61, 8.61], [8.98, 9.15, 10.55], [6.89, 1.64, 10.26], [7.53, 3.83, 1.08], [6.74, 0.38, 6.2], [3.95, 8.38, 1.04], [2.92, 2.08, 7.34], [3.52, 4.41, 1.21], [4.26, 1.58, 9.45], [6.44, 0.19, 1.58], [0.43, 4.29, 7.74], [5.38, 4.36, 9.92], [5.84, 9.95, 10.05], [10.25, 0.23, 4.57], [6.04, 4.11, 7.67], [1.92, 10.08, 4.16], [9.71, 2.62, 10.5], [4.04, 10.89, 5.97], [2.26, 8.84, 6.59], [1.9, 6.37, 5.27], [7.46, 7.89, 3.34], [5.76, 7.25, 9.33], [0.59, 0.74, 2.62], [8.37, 4.42, 9.22], [5.19, 2.43, 1.41], [10.73, 10.78, 0.22], [5.54, 9.43, 3.31], [5.99, 4.98, 2.72], [9.12, 2.6, 3.95], [7.52, 10.85, 4.03], [4.59, 0.69, 3.79], [10.05, 5.89, 5.66], [0.45, 1.68, 8.43], [3.34, 8.53, 9.13], [6.68, 2.41, 3.88], [7.9, 2.6, 6.53], [3.31, 4.89, 7.61], [0.75, 8.28, 10.15], [3.74, 0.43, 0.89], [1.07, 9.22, 1.9], [0.29, 5.08, 10.39], [0.17, 8.39, 4.29], [5.77, 8.58, 5.95], [7.23, 4.75, 4.99], [2.6, 3.46, 9.46], [7.93, 6.63, 10.28], [6.8, 8.57, 1.01], [4.83, 2.87, 6.11], [7.23, 6.28, 7.34], [7.73, 8.83, 8.18], [3.26, 2.79, 3.78], [9.06, 5.19, 2.82], [1.59, 1.42, 5.17], [1.49, 1.74, 10.96]], "Ta": [[7.65, 4.05, 3.33], [0.67, 5.19, 6.04], [10.66, 1.5, 0.93], [2.03, 8.24, 4.84], [4.22, 3.42, 8.09], [4.17, 7.46, 10.43], [10.7, 8.83, 0.63], [7.52, 9.63, 2.5], [5.37, 0.62, 10.77], [8.48, 1.1, 5.43], [3.48, 1.7, 5.26], [5.63, 10.28, 5.17], [5.31, 4.39, 0.93], [1.57, 8.56, 8.4], [7.32, 8.51, 10.12], [1.64, 5.12, 9.18], [6.86, 5.46, 8.94], [0.05, 2.2, 4.05], [2.14, 1.4, 9.19]], "Y": [[0.48, 0.27, 6.68], [3.28, 9.92, 2.42], [2.75, 2.51, 1.7], [5.38, 7.28, 2.67], [9.64, 2.93, 8.11], [9.38, 5.31, 0.48], [9.4, 7.17, 3.94]]}}, "density": {"method": "The volume that VASP's r²SCAN+rVV10 gave after the learned potential's quench.", "known_error": "It was 4% from the measured density (root mean square) in 45 oxide glasses and dense films.", "g_per_cm3": 6.65}, "thermal_conductivity": {"method": "Calculated by the harmonic theory of Allen and Feldman, in r²SCAN+rVV10 without spin, by our plane-wave PAW DFT code. That relaxed the cell's atoms again at its volume, to 0.003 eV/Å, and found its force constants by perturbation theory, at 500 eV and Γ. They were interpolated to 4×4×4 wavevectors, with the long-ranged forces of the Born charges. A mode's diffusivity sums its couplings to the others by the heat flux, and we gave that sum's delta function a Gaussian's standard deviation of 1.2 meV, which is four spacings of the lower half of the modes. The modes have Bose–Einstein statistics, and the structure is frozen at every temperature. Anharmonicity, the long free paths of sound waves, any electrons' heat and a film's interfaces are left out.", "known_error": "It usually reads low, and it failed its check on films. For about 55 bulk oxide glasses at room temperature, it gave a median 0.8 of the measured value, and 0.65 to 1.1 for eight in ten. About a quarter of those were measured as diffusivities, which we multiplied by our own heat capacities. For 19 oxide and nitride films the median was 0.8 too, but that range was 0.5 to 1.6, and it predicted the changes between one laboratory's films no better than assuming none. In–Zn and In–Ga–Zn oxides read 0.45 to 0.75, and no oxide of Hf or Zr could be checked. Other temperatures are nearly unchecked, and the cold values can be much lower still, as Si₃N₄'s was at 100 K.", "cautions": ["Some of these results are doubtful; see the notes after them."], "at_300_k_w_per_m_k": 0.741, "along_x_y_and_z_at_300_k_w_per_m_k": [0.741, 0.748, 0.733], "by_temperature_w_per_m_k": {"100 K": 0.387, "150 K": 0.519, "200 K": 0.616, "250 K": 0.688, "300 K": 0.741, "400 K": 0.811, "500 K": 0.852, "600 K": 0.877}, "notes_on_the_results": {"cautions": ["In this cell, some interpolated modes away from Γ are imaginary, and are left out."]}}, "dielectric_response": {"method": "Perturbation theory in r²SCAN+rVV10 by our DFT code, on a shifted 2×2×2 mesh, with the ions' part from the harmonic modes at Γ. One soft mode can dominate that part in a cell.", "known_error": "These weren't themselves checked against measurements. In 356 oxide cells both constants were a median 2% above those of a method in VASP, whose static constant erred by about 25% against measured oxides. That one was 1.6 to 1.8 times too high for five of nine films with much La or Zr, and only 0.4 to 0.6 of the four highest measured constants, those of Nb₂O₅, SrTa₂O₆, LaLuO₃ and a bismuth borate.", "electronic_dielectric_constant": 3.96, "static_dielectric_constant": 16.7, "mean_born_charges_e": {"Al": 3.0, "O": -2.34, "Ta": 5.81, "Y": 4.04}}, "run_times": ["r²SCAN+rVV10 relaxation, perturbation theory with a field and Allen–Feldman sums in our DFT code (99 atoms): 516 s on 16 vCPUs (AMD EPYC)."]}